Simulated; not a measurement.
{"formula": "YPS4", "space_group": "I4_1/acd", "property": "point defect", "of": {"defect": "Hf on Y's site", "site": ["Y", "8a", 0, 0.25, 0.375]}, "method": {"name": "HSE06 supercell at one k-point, with the atoms held where r²SCAN left them after a search in PBEsol, and corrected for its size", "program": "VASP 6.6.1, with our DFT code for the band gap and the permittivities, and pydefect 0.10.1 for the correction"}, "notes": ["Charges from +1 to −1 were calculated, in a supercell of 48 atoms whose images lie 10.7 Å apart. There, at one mean-value k-point, away from Γ, VASP relaxed twelve defect structures with PBEsol, and then, with r²SCAN, the best at each charge that the defect held. A relaxation stops, often at its first step in the second functional, once it is predicted to gain under 4 meV more in the first or 8 meV in the second, and that gain is counted. One that runs out of steps may have up to 50 meV left. The size correction (after Kumagai and Oba) uses a static permittivity of 10.3 to 11.8 by axis. Of two sites it is on the one that is lowest at a charge of +1, by 0.22 eV in PBEsol. Its other charges were started only there, and on another site its levels may differ.", "Where Hf has a partly filled d or f shell, its levels are less sure, since its structures and spins come from semilocal functionals, and a hybrid too can misplace such a shell.", "Each charge's spin was chosen at a k-point that splits degenerate levels, and in PBEsol unless another came close there, so a higher one may be the true one. Only the nearest neighbours are listed, so longer bonds may be left out.", "Spin–orbit coupling is left out, though it is strong in the 5d shell of Hf, so any level or spin that involves that shell is less sure.", "The remaining notes are on the crystal's structure and ground state.", "The gap in r²SCAN is typically 20 to 30% too narrow, by our tests."], "caution": "Some of these results are doubtful; see the notes after them.", "structure": {"origin_choice": 2, "cell": {"a": 10.74, "c": 19.095}, "sites": [["Y", "8a", 0, 0.25, 0.375], ["Y", "8b", 0, 0.25, 0.125], ["P", "16e", 0.0377, 0, 0.25], ["S", "32g", 0.0661, 0.0043, 0.8391], ["S", "32g", 0.0882, 0.1133, 0.0034]], "relaxed_in": "r²SCAN", "starting_structure": "a measured one from the Crystallography Open Database"}, "values": {"host_band_gap_eV": 3.21, "stable_charges": null, "transition_levels": [{"charges": "+1/-1", "above_valence_band_eV": null, "below_conduction_band_eV": null}]}, "ground_state": {"method": "r²SCAN", "program": "our DFT code", "energy_above_hull_meV_per_atom": 0, "magnetic_order": "none"}, "notes_on_the_results": {"notes": ["VASP then ran HSE06 on two of the defect's structures and on the perfect cell, with the atoms held. Those are the states that were stable in r²SCAN or might become so, with any other spin that lay lowest in PBEsol but that neither of the two could hold, and the hybrid hasn't tested any other charge. The valence-band top is the perfect cell's highest level, moved by r²SCAN's step from its k-point to the true top, and the gap of 3.2 eV is HSE06's by our DFT code.", "As the Fermi level rises through the gap, the defect's charge seems to go from +1 to −1. (+1/−1) isn't settled: at a charge of 0, the search for a trapped electron found only one that has at most a quarter of its orbital on any one atom, and whose depth this method can't give. Such a carrier can still be a small polaron that one atom shares with its neighbours. By r²SCAN or r²SCAN+rVV10, with the self-interaction taken out, most that we examined had over two thirds of their orbital on seven atoms. Whatever that state's energy, the charges +1 and −1 cross 2.43 eV above the valence-band top and 0.78 eV below the conduction-band bottom, so the donor level is at least that deep. The charge of −1 may not be stable at all, since the state at a charge of 0 may lie lower.", "Counting from the valence-band top, the study from r²SCAN's energies, in the same gap, has (+1/−1) unsettled at 2.40 eV.", "At a charge of +1, it has 8 S at 2.63 to 2.87 Å, where Y had 8 S at 2.82 to 3.01 Å. At a charge of −1, it has 7 S at 2.36 to 2.89 Å, where Y had 8 S at 2.82 to 3.01 Å (of which 1 S is now 4.02 Å away), and lies 0.4 Å off the site.", "HSE06 often makes so wide a gap too narrow, by a few tenths of an eV or, in the widest, by over 2 eV, so levels may lie further from one edge or both than is given, and one just inside the true gap may be missed.", "The remaining notes are on the crystal's structure and ground state.", "Only estimates put some other structures of this formula higher, so one may still be lower. They rest on stored DFT results in our DFT code's r²SCAN+rVV10, shifted by a fit to the scale of our DFT code's r²SCAN. Only the shift depends on structures that a learned potential relaxed."], "on_the_method": {"known_error": "Twenty donors' levels were 0.13 eV from measured ones on average, but the eight deeper than 0.1 eV were 0.3 off and the worst 1.2."}}, "run_times": {"this_property": ["Our DFT code, r²SCAN single point (48 atoms, 16 k-points): 24 s on 4 vCPUs (Intel Xeon).", "Our DFT code, HSE06 single point with band energies (48 atoms, 2×2×2 k-mesh, bands at 2 k-points): 3.5 min on 32 vCPUs (Intel Xeon).", "Our DFT code, r²SCAN single point with band energies (48 atoms, 16 k-points, bands at 4 k-points): 15 s on 16 vCPUs (Intel Xeon).", "Our DFT code, r²SCAN DFPT Γ-point phonons, permittivity and Born charges with their ground state (48 atoms, 16 k-points, further k-points of its own for the field's response): 2.5 min on 16 vCPUs (AMD EPYC).", "pydefect, finite-size charge corrections, 17 runs: 2 to 3 s each on 4 vCPUs (AMD EPYC), summing to 44 s.", "Its runs, timed or not, include those on the perfect crystal, and the semilocal search for the defect's structures."]}}